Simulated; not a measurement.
{"formula": "TiSeS", "space_group": "P2/m", "property": "band gap", "method": {"name": "HSE06, without phonons or spin–orbit coupling", "program": "dft", "known_error": "In our tests HSE06 closed several narrow gaps, of up to 0.3 eV, and an optical one of 0.75 eV. A zero can also be false where the real crystal has a lower symmetry."}, "notes": ["The calculation keeps the crystal's symmetry, so it could miss a gap that needs orbitals or charges to order, or atoms to pair."], "values": {"band_gap_eV": 0.0}, "structure": {"cell": {"a": 6.017, "b": 3.469, "c": 5.955, "beta": 90.99}, "sites": [["Ti", "1a", 0, 0, 0], ["Ti", "1e", 0.5, 0.5, 0], ["Se", "2m", 0.329, 0, 0.7372], ["S", "2n", 0.1713, 0.5, 0.2295]], "relaxed_in": "r²SCAN+rVV10", "starting_structure": "a calculated one from the Open Quantum Materials Database"}, "ground_state": {"method": "r²SCAN+rVV10", "program": "dft", "energy_above_hull_meV_per_atom": 6, "band_gap_eV": 0.0, "magnetic_order": "none"}, "notes_on_the_results": {"notes": ["The bands touch, cross or nearly do, so any gap is under 0.05 eV.", "The band edges aren't followed once the gap has closed, so how far the bands overlap or have crossed is unknown.", "The remaining notes are on the crystal's structure and ground state.", "The crystal lies 6 meV per atom above another structure of this formula, one from the Materials Project in space group P3m1."]}, "run_times": {"this_property": ["HSE06 single point with band energies (6 atoms, 128 k-points, bands at 3 k-points): 21 s on 16 vCPUs (Intel Xeon).", "HSE06 single point (6 atoms, 128 k-points): 18 s on 16 vCPUs (Intel Xeon).", "Together these used 10 vCPU-minutes."]}}